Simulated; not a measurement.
{"formula": "SrGa2O4", "space_group": "P2_1/c", "property": "dielectric response", "method": {"name": "r²SCAN perturbation theory, at 0 K", "program": "dft", "known_error": "In our tests against measurements, in r²SCAN, electronic permittivities of main-group and closed-shell compounds were typically 4% too high (65 crystals), and static ones under 20 were 4% off (85, mostly measured at room temperature)."}, "notes": ["The indices and the reflectance, at normal incidence, hold well below the gap and above the vibrations, and the polarisability is by Clausius and Mossotti's relation. A single permittivity is a mean over directions, and the single index and the reflectance follow from the mean electronic permittivity. The principal indices are listed lowest first, and the birefringence is their spread.", "Tensors have x along a and y in the plane of a and b, and a Born tensor is that of the atom at its site's listed position, with a row for each direction of the field. An element's sites are numbered in the structure's order.", "The listed frequencies are harmonic, at Γ and transverse, with each degenerate set given once. Stability away from Γ wasn't calculated.", "The remaining notes are on the crystal's structure and ground state.", "The gap in r²SCAN is typically 20 to 30% too narrow, by our tests."], "structure": {"cell": {"a": 8.119, "b": 10.752, "c": 12.002, "beta": 131.05}, "sites": [["Sr", "4e", 0.2035, 0.1532, 0.1994], ["Sr", "4e", 0.2208, 0.6089, 0.2256], ["Ga", "4e", 0.1683, 0.1144, 0.905], ["Ga", "4e", 0.2585, 0.6142, 0.9296], ["Ga", "4e", 0.3486, 0.1371, 0.5677], ["Ga", "4e", 0.4025, 0.6348, 0.593], ["O", "4e", 0.0829, 0.5353, 0.7498], ["O", "4e", 0.1056, 0.2413, 0.4542], ["O", "4e", 0.1852, 0.7164, 0.4163], ["O", "4e", 0.2449, 0.5197, 0.0524], ["O", "4e", 0.3165, 0.0266, 0.0794], ["O", "4e", 0.3144, 0.1165, 0.8355], ["O", "4e", 0.4524, 0.135, 0.472], ["O", "4e", 0.4637, 0.7176, 0.7516]], "relaxed_in": "r²SCAN", "starting_structure": "a calculated one from the Materials Project"}, "values": {"static_permittivity": 11.3, "electronic_permittivity": 3.22, "ionic_permittivity": 8.03, "refractive_index": 1.79, "principal_refractive_indices": [1.772, 1.802, 1.81], "birefringence": 0.039, "reflectance_below_the_gap": 0.081, "electronic_polarisability_Å3_per_formula_unit": 10.0, "static_permittivity_tensor": [[11.9, 0, 1.9], [0, 11.7, 0], [1.9, 0, 10.1]], "electronic_permittivity_tensor": [[3.14, 0, -0.01], [0, 3.28, 0], [-0.01, 0, 3.25]], "born_charges_e": [{"site": "Sr1", "mean": 2.48, "tensor": [[2.54, 0.13, -0.19], [0.13, 2.39, -0.02], [-0.14, -0.02, 2.5]]}, {"site": "Sr2", "mean": 2.51, "tensor": [[2.58, -0.13, -0.01], [-0.08, 2.53, -0.03], [-0.03, -0.05, 2.4]]}, {"site": "Ga1", "mean": 2.66, "tensor": [[2.54, -0.01, -0.03], [-0.1, 2.64, -0.1], [0.03, 0.27, 2.79]]}, {"site": "Ga2", "mean": 2.68, "tensor": [[2.45, 0.17, 0.38], [0.12, 2.94, -0.15], [-0.04, 0.18, 2.66]]}, {"site": "Ga3", "mean": 2.61, "tensor": [[2.4, -0.13, -0.36], [-0.1, 2.77, 0], [0.03, 0.2, 2.66]]}, {"site": "Ga4", "mean": 2.69, "tensor": [[2.54, 0, 0.1], [0.07, 2.81, -0.23], [0.02, 0.23, 2.73]]}, {"site": "O1", "mean": -1.95, "tensor": [[-1.63, 0.24, -0.43], [0.21, -1.82, -0.05], [-0.27, -0.1, -2.4]]}, {"site": "O2", "mean": -1.97, "tensor": [[-1.73, -0.11, -0.17], [-0.12, -2.29, 0.18], [-0.18, 0.19, -1.9]]}, {"site": "O3", "mean": -1.98, "tensor": [[-1.66, -0.15, -0.23], [-0.11, -2.31, 0.23], [-0.18, 0.2, -1.96]]}, {"site": "O4", "mean": -1.96, "tensor": [[-1.79, 0.08, 0.39], [0.1, -2.29, 0.18], [0.39, 0.14, -1.81]]}, {"site": "O5", "mean": -1.96, "tensor": [[-1.59, 0.33, 0.1], [0.29, -2.33, 0.32], [0.05, 0.33, -1.94]]}, {"site": "O6", "mean": -1.94, "tensor": [[-2.58, -0.09, 0.02], [-0.07, -1.74, -0.03], [0.03, -0.06, -1.51]]}, {"site": "O7", "mean": -1.91, "tensor": [[-2.37, 0.04, 0.03], [-0.02, -1.55, 0.05], [0.06, 0.04, -1.81]]}, {"site": "O8", "mean": -1.96, "tensor": [[-1.69, 0.18, 0.4], [0.18, -1.76, 0], [0.23, 0.05, -2.41]]}], "infrared_active_frequencies_cm-1": [48, 69, 69, 74, 85, 95, 103, 106, 114, 115, 116, 118, 125, 125, 131, 132, 143, 155, 159, 162, 167, 169, 178, 184, 184, 192, 196, 202, 208, 209, 218, 222, 231, 235, 244, 245, 253, 256, 260, 267, 268, 270, 274, 285, 292, 298, 325, 343, 347, 402, 405, 469, 478, 501, 502, 504, 507, 515, 516, 536, 539, 568, 571, 591, 594, 595, 609, 618, 631, 651, 664, 676, 677, 706, 709, 747, 748, 759, 763, 778, 783], "permittivity_that_each_adds": [0.26, 0.68, 0.02, 1.26, 0.0, 0.01, 0.09, 0.06, 0.3, 0.03, 0.32, 0.09, 0.13, 0.03, 0.03, 0.1, 0.04, 0.44, 0.82, 0.06, 0.06, 0.01, 0.06, 0.04, 0.17, 0.06, 0.09, 0.13, 0.02, 0.01, 0.03, 0.04, 0.06, 0.01, 0.0, 0.09, 0.05, 0.09, 0.09, 0.01, 0.01, 0.03, 0.03, 0.28, 0.01, 0.19, 0.04, 0.03, 0.03, 0.0, 0.09, 0.18, 0.0, 0.02, 0.18, 0.11, 0.14, 0.07, 0.12, 0.02, 0.03, 0.01, 0.01, 0.07, 0.01, 0.02, 0.07, 0.13, 0.01, 0.0, 0.07, 0.08, 0.0, 0.03, 0.0, 0.01, 0.0, 0.0, 0.01, 0.04, 0.0], "other_optical_frequencies_cm-1": [52, 56, 66, 79, 79, 85, 92, 96, 100, 102, 103, 114, 114, 118, 120, 126, 127, 127, 130, 134, 138, 142, 144, 168, 177, 184, 189, 190, 194, 199, 205, 207, 215, 216, 224, 236, 242, 244, 249, 250, 256, 257, 276, 284, 307, 309, 321, 322, 338, 341, 344, 354, 407, 407, 489, 498, 498, 503, 507, 511, 522, 532, 532, 539, 541, 571, 590, 597, 604, 606, 619, 637, 641, 667, 673, 690, 694, 699, 724, 737, 753, 759, 769, 777], "highest_polar_longitudinal_frequency_cm-1": 804}, "measured": ["Measured: static permittivity 9.2 (ceramic, microwave frequency, sintered at 1275 C)."], "ground_state": {"method": "r²SCAN", "program": "dft", "energy_above_hull_meV_per_atom": 0, "magnetic_order": "none"}, "notes_on_the_results": {"notes": ["Of the 8.03 that the ions add to the mean permittivity, 1.26 comes from the vibration at 74 cm⁻¹ (kinetic energy 60% Sr, 21% Ga and 19% O), 0.82 from that at 159 cm⁻¹ (59% O and 31% Sr) and 0.68 from that at 69 cm⁻¹ (42% O, 36% Ga and 22% Sr). The lowest vibration that adds 0.1 or more is at 48 cm⁻¹ (39% Ga, 31% O and 30% Sr), and adds 0.26. The polar vibrations' mean frequency, weighted by what each adds and taken over inverse squares, is 109 cm⁻¹.", "The lowest optical vibration's kinetic energy is 39% Ga, 31% O and 30% Sr, and the highest one's 92% O.", "The structure's symmetry forbids piezoelectricity."]}, "run_times": {"this_property": ["r²SCAN DFPT Γ-point phonons, permittivity and Born charges with their ground state (56 atoms, 16 k-points, further k-points of its own for the field's response): 9.4 min on 16 vCPUs (AMD EPYC)."]}}